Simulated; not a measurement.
{"formula": "Zr3PdZn2", "space_group": "P4mm", "property": "plasma frequency and Fermi velocity", "method": {"name": "r²SCAN", "program": "The DFT code and BoltzTraP2 26.3.1", "known_error": "In our tests on 28 metals, its plasma frequencies missed the measured ones by 13% in the median and were mostly too high, most of all in the magnets Fe and FeSn, at 1.7 and 2.6 times the measured."}, "notes": ["BoltzTraP2 interpolated the bands from 180 irreducible k-points. The sums over the Fermi surface are at 300 K, without spin–orbit coupling. The plasma frequency is Drude's, unscreened. All electrons are taken to have one mean free path λ, which isn't calculated. Correlations that make electrons heavier are left out."], "values": {"plasma_frequency_eV": 3.04, "rms_fermi_velocity_1e5_m_per_s": 3.05, "resistivity_times_mean_free_path_1e-16_ohm_m2": 18.4, "lowest_plasma_frequency_eV": 2.19, "highest_plasma_frequency_eV": 3.39, "resistivity_times_mean_free_path_along_best_axis_1e-16_ohm_m2": 14.8, "resistivity_times_mean_free_path_along_worst_axis_1e-16_ohm_m2": 35.0}, "structure": {"cell": {"a": 3.365, "c": 9.876}, "sites": [["Zr", "1a", 0, 0, 0], ["Zr", "1a", 0, 0, 0.3354], ["Zr", "1b", 0.5, 0.5, 0.5411], ["Pd", "1b", 0.5, 0.5, 0.8425], ["Zn", "1a", 0, 0, 0.7085], ["Zn", "1b", 0.5, 0.5, 0.1655]], "relaxed_in": "r²SCAN", "starting_structure": "a calculated one from the Open Quantum Materials Database"}, "ground_state": {"method": "r²SCAN", "program": "dft", "energy_above_hull_meV_per_atom": 54, "magnetic_order": "none"}, "notes_on_the_results": {"notes": ["The plasma frequency is 3.39 eV in the ab plane and 2.19 along c, with a root mean square of 3.04. On their own k-mesh, these sums have 0.71 states per eV and atom at the Fermi level.", "The resistivity times λ is 14.8 × 10⁻¹⁶ Ω m² in the ab plane and 35.0 along c, with a harmonic mean of 18.4."]}, "run_times": {"this_property": ["r²SCAN single point with band energies, 2 runs (6 atoms, 384 k-points): 15 s (bands at 84 k-points) and 19 s (bands at 180 k-points) on 4 vCPUs (Intel Xeon).", "r²SCAN single point with band energies (6 atoms, 384 k-points, bands at 320 k-points): 16 s on 16 vCPUs (Intel Xeon).", "BoltzTraP2, band interpolation and Boltzmann transport, 2 runs (6 atoms, 4 bands): 3 s (180 irreducible k-points) and 4 s (84 irreducible k-points) on 4 vCPUs (AMD EPYC).", "Together these used 7.0 vCPU-minutes."]}}